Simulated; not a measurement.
{"formula": "SrSn(SO4)2", "space_group": "P-3", "property": "large polarons", "method": {"name": "r²SCAN, by Fröhlich's model and Feynman's solution of it, from the band masses, the Born charges and the vibrations at Γ", "program": "dft", "known_error": "In our tests on six simple semiconductors and halides, the electrons' coupling lay within 20% of the value that follows from measurements in five (listed by Devreese, arXiv:cond-mat/0004497) and was half of it in CuCl (whose measured phonon we took from memory), and holes, edges of d or f bands and compounds of Pb, Bi or Po weren't tested."}, "notes": ["Spin–orbit coupling is left out. Where an edge is made of the levels of Sn, other than s levels, it can change that carrier's mass severalfold, and the other values change with the mass.", "Masses are in electron masses, at the polar phonons' energy from each band edge, and α is the Fröhlich coupling. The model leaves out short-range forces, which can trap a carrier whatever its α.", "Here k is in the reciprocal vectors of the cell that is given.", "The remaining notes are on the crystal's structure and ground state.", "The gap in r²SCAN is typically 20 to 30% too narrow, by our tests."], "caution": "Some of these results are doubtful; see the notes after them.", "values": {"electron_frohlich_coupling": null, "electron_polaron_binding_meV": null, "electron_polaron_mass_m_e": null, "hole_frohlich_coupling": null, "hole_polaron_binding_meV": null, "hole_polaron_mass_m_e": null, "mean_longitudinal_polar_phonon_meV": null}, "structure": {"cell": {"a": 5.243, "c": 7.817}, "sites": [["Sr", "1a", 0, 0, 0], ["Sn", "1b", 0, 0, 0.5], ["S", "2d", "1/3", "2/3", 0.2033], ["O", "2d", "1/3", "2/3", 0.0151], ["O", "6g", 0.1398, 0.3615, 0.2661]], "relaxed_in": "r²SCAN", "starting_structure": "a calculated one from the Alexandria database"}, "ground_state": {"method": "r²SCAN", "program": "dft", "energy_above_hull_meV_per_atom": 105, "magnetic_order": "none"}, "notes_on_the_results": {"notes": ["A vibration at Γ is imaginary, at 83i cm⁻¹, so the crystal would distort. That vibration's kinetic energy is 76% O and 21% Sr.", "ε∞ is 2.93. What follows is for the undistorted crystal, and leaves out any vibration that stays imaginary with the long wave's own field. By the others, 1/ε∞ − 1/ε₀, as a mean over directions, is 0.296. The longitudinal polar modes that screen most lie between 25 and 147 meV. One mean stands for them only roughly. Of all this, only ε∞ counts as a value.", "Electrons, at M: the conductivity mass is 1.7, and α uses ⟨√m⟩² = 2.4. Summed over the polar modes, α is 9.14, and with a mean phonon of 39 meV the length √(ħ/2mω) is 6.3 Å. The polaron is bound by 459 meV, and its mass is 450. With the band's anisotropy, the coupling is taken to add to the polaron's mass as α = 11.84 would in a round band. By direction and band, the masses run from about 1.0 to 23 or more, so one mass stands for them only roughly. The polaron's binding and mass are unsure, since so strongly coupled a carrier may well trap itself and hop, which a large polaron's model doesn't describe. None of these numbers for the electrons counts as a value, since the crystal would distort.", "Holes, at a point near k = (0.33, 0.33, 0.49): the conductivity mass is 1.8, and α uses ⟨√m⟩² = 1.8. Summed over the polar modes, α is 8.10, and with a mean phonon of 39 meV the length √(ħ/2mω) is 7.3 Å. The polaron is bound by 384 meV, and its mass is 72. The polaron's binding and mass are unsure, since so strongly coupled a carrier may well trap itself and hop, which a large polaron's model doesn't describe. None of these numbers for the holes counts as a value, since the crystal would distort."]}, "run_times": {"this_property": ["r²SCAN DFPT Γ-point phonons, permittivity and Born charges with their ground state (12 atoms, 48 k-points, further k-points of its own for the field's response): 30 s on 16 vCPUs (Intel Xeon).", "r²SCAN single point with band energies, 2 runs (12 atoms, 48 k-points): 11 s (bands at 133 k-points) and 26 s (bands at 189 k-points) on 16 vCPUs (Intel Xeon).", "Together these used 18 vCPU-minutes."]}}